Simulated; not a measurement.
{"formula": "ZrO2", "space_group": "P2_1/c", "property": "Bader charges", "method": {"name": "r²SCAN, with Bader's analysis of the density", "program": "our DFT code", "known_error": "In our tests on over 100 crystals, our DFT code's and VASP's mean charges of an element differed by 0.01 e in the median, and by about 0.3 e at most, in perchlorates, where our DFT code's match a calculation with all the electrons."}, "notes": ["Sites are numbered by element in the order of the structure's list, and are given only where an element's atoms differ by 0.05 e or more.", "A Bader charge is not an oxidation state: in a salt it's usually smaller, and in an alloy it also counts how the atoms share the space.", "Our own script averages the atoms' charges, and gives any maximum of the density on a bond between two like atoms of a non-metal or metalloid to those atoms.", "The remaining notes are on the crystal's structure and ground state.", "The gap in r²SCAN is typically 20 to 30% too narrow, by our tests."], "caution": "The crystal's structure or ground state is in some doubt; see the notes after the results.", "structure": {"cell": {"a": 5.154, "b": 5.226, "c": 5.331, "beta": 99.41}, "sites": [["Zr", "4e", 0.2239, 0.0421, 0.2903], ["O", "4e", 0.0503, 0.7573, 0.0222], ["O", "4e", 0.4311, 0.1671, 0.6554]], "relaxed_in": "r²SCAN", "starting_structure": "a calculated one from the Open Quantum Materials Database"}, "values": {"mean_charges_e": {"Zr": 2.69, "O": -1.34}, "charges_of_unlike_sites_e": {"O1": -1.37, "O2": -1.32}, "mean_basin_volumes_Å3": {"Zr": 10.0, "O": 12.7}}, "ground_state": {"method": "r²SCAN", "program": "our DFT code", "energy_above_hull_meV_per_atom": 0, "magnetic_order": "none"}, "notes_on_the_results": {"notes": ["The remaining notes are on the crystal's structure and ground state.", "The crystal's relaxation moved far from the starting structure."]}, "run_times": {"this_property": ["Our DFT code, r²SCAN single point with Bader charges (12 atoms, 280 k-points): 18 s on 4 vCPUs (AMD EPYC)."]}}